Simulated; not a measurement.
{"formula": "MgZnRhO4", "space_group": "Imma", "property": "magnetic ground state among collinear orders", "method": {"name": "r²SCAN", "program": "dft", "known_error": "On oxides and halides that come out as metals without a U in our tests, it told rightly whether a magnet has a net moment or is an antiferromagnet in 25 of 44, and gave moments to 32 of 38 that have no magnetic order. Its competing phases and elements may have used one too. Put on one zero, their energies agreed within 0.13 meV per atom in nine of ten, but about one magnetic run in fifty ended in another state."}, "notes": ["The moments are spins alone, and a site's is that within a sphere whose radius is about 0.4 of its atom's shortest bond. That holds only a third to three quarters of a 4d or 5d ion's spin.", "A label such as O1 counts that element's sites, in the structure's order.", "Without a U, r²SCAN can turn an insulating oxide or halide with moments into a metal.", "r²SCAN can give a metal moments that are too large, or that the real one lacks, and can choose the wrong order."], "caution": "Some of these results are doubtful; see the notes after them.", "values": {"magnetic_order": "antiferromagnetic", "kind_of_order_is_decided_in_this_method": false, "net_moment_μB_per_formula_unit": 0.0, "site_moments_μB": {"Rh": [0.51, -0.51], "O1": [0.1, -0.1]}, "list_of_orders": [{"order": "the ground state's order (spins opposed in all of the Rh–Rh pairs at 3.04 Å and all at 5.12 Å)", "energy_meV_per_magnetic_atom": -1.6}, {"order": "parallel spins", "energy_meV_per_magnetic_atom": 0}, {"order": "spins opposed in all of the Rh–Rh pairs at 3.04 Å and half at 5.12 Å", "energy_meV_per_magnetic_atom": 2.5}, {"order": "spins opposed in half of the Rh–Rh pairs at 3.04 Å and 3/4 at 5.12 Å", "energy_meV_per_magnetic_atom": 6.6}]}, "structure": {"cell": {"a": 5.886, "b": 6.082, "c": 8.403}, "sites": [["Mg", "4c", 0.25, 0.25, 0.25], ["Zn", "4e", 0, 0.25, 0.6413], ["Rh", "4a", 0, 0, 0], ["O", "8h", 0, 0.0172, 0.2339], ["O", "8i", 0.2278, 0.25, 0.0025]], "relaxed_in": "r²SCAN", "starting_structure": "a calculated one from the Alexandria database"}, "ground_state": {"method": "r²SCAN", "program": "dft", "energy_above_hull_meV_per_atom": 15}, "notes_on_the_results": {"notes": ["By their coarse meshes of k-points, the list's energies can be several meV off.", "The magnetic order is undecided, since the lowest states are too close to rank with confidence. One of them has a net moment of 1.0 μB per formula unit, and the values are for another. Spins are opposed in all of the Rh–Rh pairs at 3.04 Å. The spins form alternating (011) layers, 2.5 Å apart.", "This is the lowest state found from ten collinear starts. The list's distances and energies, per Rh, are from rougher runs with fewer k-points, on the structure relaxed from parallel spins. With the two compared states relaxed and with the full k-points, this state lies 3.5 meV per Rh below parallel spins. The list leaves out further states, from +6.8 up.", "The ground state leaves out spin–orbit coupling, which is strong on Rh, and can change or remove the moments, and with them the order and any gap."]}}